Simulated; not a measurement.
{"formula": "C6H8Cu2I2N2", "space_group": "P-1", "property": "relaxed structure and formation energy", "method": {"name": "r²SCAN+rVV10", "program": "dft", "known_error": "On molecular and organic crystals with hydrogen in our tests, none with a Hubbard U, it put 14 formation energies 0.1 eV per atom below their measured enthalpies, and made volumes 5% too small, on average. Its competing phases and elements may have used any of our builds. Put on one zero, their energies agreed within 0.13 meV per atom in nine of ten, but about one magnetic run in fifty ended in another state."}, "notes": ["The values with spin–orbit coupling rest on a further run, with no atom moved. All the others leave it out.", "The hull is built from a list of measured and predicted phases of these elements, in the same method. Most of those were relaxed by a learned potential and then loosely by DFT, which in a few left the potential's cell as it was.", "In our tests the cohesive energies of 22 transition metals missed by 0.4 eV per atom on average, and a compound carries its elements' errors in proportion.", "The formation energy leaves out zero-point energy, which matters with so much hydrogen, and in our tests those of compounds rich in N–H bonds lay 0.06 to 0.19 eV per atom below their measured enthalpies.", "An organic compound can lie far above the hull and still keep, since its bonds change only over high barriers.", "The groups are judged by their atoms' distances, and leave out bonds to metals.", "A label such as N1 counts that element's sites, in the structure's order.", "The formation energy is relative to N₂ molecules, H₂ molecules, fcc Cu, graphite and solid I₂.", "Another structure of this formula may hold other molecules, as an isomer does, and then isn't a form of the same compound.", "r²SCAN binds monovalent Cu in halides too weakly against divalent Cu and the metal, by 0.3 to 0.5 eV for each Cu atom in our tests against measurement. So it makes the real CuCl, CuBr and CuI unstable, and halides with less Cu too stable.", "r²SCAN+rVV10 puts Cu's and Ag's filled d levels too high, so such a compound's gap is typically 0.6 to 1.1 eV too narrow, and can close."], "structure": {"cell": {"a": 7.36, "b": 7.482, "c": 9.715, "alpha": 97.41, "beta": 107.79, "gamma": 97.7}, "sites": [["N", "2i", 0.1279, 0.3323, 0.3112], ["N", "2i", 0.3568, 0.9414, 0.1733], ["H", "2i", 0.0553, 0.5346, 0.8306], ["H", "2i", 0.0353, 0.3073, 0.369], ["H", "2i", 0.0933, 0.9997, 0.7751], ["H", "2i", 0.1251, 0.386, 0.1066], ["H", "2i", 0.1976, 0.6806, 0.1199], ["H", "2i", 0.1962, 0.2224, 0.3107], ["H", "2i", 0.3387, 0.2541, 0.953], ["H", "2i", 0.5042, 0.2064, 0.2065], ["Cu", "2i", 0.3438, 0.5554, 0.435], ["Cu", "2i", 0.4917, 0.8998, 0.3788], ["C", "2i", 0.0195, 0.3491, 0.1615], ["C", "2i", 0.1256, 0.8169, 0.933], ["C", "2i", 0.1656, 0.9815, 0.8865], ["C", "2i", 0.2246, 0.8053, 0.0776], ["C", "2i", 0.302, 0.1245, 0.9857], ["C", "2i", 0.3951, 0.0992, 0.1269], ["I", "2i", 0.2008, 0.849, 0.4813], ["I", "2i", 0.3871, 0.4119, 0.686]], "relaxed_in": "r²SCAN+rVV10", "before_relaxation": {"source": "a measured one from the Crystallography Open Database", "space_group": "P-1", "cell": {"a": 7.609, "b": 7.64, "c": 9.941, "alpha": 96.28, "beta": 108.87, "gamma": 98.98}, "sites": [["N", "2i", 0.139, 0.29, 0.318], ["N", "2i", 0.348, 0.934, 0.158], ["H", "2i", 0.054, 0.572, 0.783], ["H", "2i", 0.07, 0.25, 0.371], ["H", "2i", 0.096, 0.988, 0.789], ["H", "2i", 0.1, 0.408, 0.143], ["H", "2i", 0.193, 0.681, 0.094], ["H", "2i", 0.197, 0.203, 0.294], ["H", "2i", 0.308, 0.208, 0.948], ["H", "2i", 0.471, 0.189, 0.173], ["Cu", "2i", 0.3172, 0.5448, 0.4426], ["Cu", "2i", 0.4968, 0.9047, 0.3731], ["C", "2i", 0.016, 0.345, 0.185], ["C", "2i", 0.121, 0.809, 0.923], ["C", "2i", 0.159, 0.972, 0.882], ["C", "2i", 0.217, 0.79, 0.063], ["C", "2i", 0.286, 0.107, 0.975], ["C", "2i", 0.382, 0.091, 0.111], ["I", "2i", 0.2117, 0.8499, 0.4807], ["I", "2i", 0.4084, 0.4102, 0.6832]]}}, "values": {"formation_energy_eV_per_atom": -0.105, "energy_above_hull_meV_per_atom": 194, "cohesive_energy_eV_per_atom": 4.39, "band_gap_eV": 1.82, "gap_is_direct": false, "least_direct_gap_eV": 1.86, "density_g_per_cm3": 3.27, "volume_Å3_per_atom": 12.41, "magnetic_order": "none", "formation_energy_with_spin_orbit_eV_per_atom": -0.102, "band_gap_with_spin_orbit_eV": 1.77, "least_direct_gap_with_spin_orbit_eV": 1.82, "covalent_groups_of_non_metals_per_formula_unit": {"C6H8N2": 1}, "dimensions_of_bonding": 2, "is_polar": false, "nearest_neighbours_Å": {"N–H": 1.02, "H–C": 1.08, "N–C": 1.34, "C–C": 1.38, "N–Cu": 2.03, "Cu–I": 2.59}, "neighbours": {"N1": "2 H at 1.02 Å (106° apart), 1 C at 1.46 Å and 1 Cu at 2.09 Å (C–N–Cu 117°)", "N2": "2 C at 1.34 Å (118° apart) and 1 Cu at 2.03 Å", "H1, H3, H4, H5, H7 and H8": "1 C at 1.08 to 1.10 Å", "H2": "1 N at 1.02 Å, facing 1 I at 2.82 Å (N–H···I 166°)", "H6": "1 N at 1.02 Å, facing 1 N at 2.92 Å (N–H···N 154°, beyond van der Waals contact)", "Cu1 and Cu2": "1 N at 2.03 to 2.09 Å, 2 Cu at 2.56 to 2.85 Å and 3 I at 2.59 to 2.74 Å [CuNI₃ tetrahedron, angles 91 to 123°]", "C1": "2 H at 1.09 and 1.10 Å (107° apart), 1 N at 1.46 Å and 1 C at 1.51 Å (N–C–C 117°)", "C2": "3 C (2 at 1.39 and 1 at 1.51 Å)", "C3 and C5": "1 H at 1.08 to 1.09 Å and 2 C at 1.38 to 1.39 Å (C–C–C 119°)", "C4 and C6": "1 H at 1.08 to 1.09 Å, 1 N at 1.34 Å and 1 C at 1.38 to 1.39 Å (N–C–C 122 to 124°)", "I1": "3 Cu (2 at 2.61 and 1 at 2.63 Å)", "I2": "3 Cu (1 at 2.59, 1 at 2.67 and 1 at 2.74 Å)"}, "shortest_distances_of_other_pairs_Å": {"Cu–C": 2.92}, "lowest_mixture_of_other_formulas": [{"formula": "NH4I", "space_group": "P4/nmm", "share_of_atoms": 0.6, "formation_energy_eV_per_atom": -0.499, "structure_is_from": "the Materials Project"}, {"formula": "C", "share_of_atoms": 0.3}, {"formula": "Cu", "share_of_atoms": 0.1}], "energy_above_that_mixture_meV_per_atom": 194}, "measured": ["The calculation began from the structure of COD 7040837 (Farinella et al., Dalton Transactions, 2016, doi:10.1039/c6dt03049a).", "Measured: volume 13.30 Å³/atom (298 K, diffraction)."], "notes_on_the_results": {"notes": ["DFT reaches this structure both by itself and after a learned potential has taken the relaxation's first steps. No distortion of lower symmetry was looked for, except any that an order of spins or orbitals brings, so the crystal may be unstable against one.", "Its volume ends 7% smaller than in the measured structure from which it began. The calculation leaves out thermal and zero-point expansion.", "Through its 1 N and 3 I, each Cu shares edges with 2 Cu, and corners with 2 Cu (Cu–I–Cu 102 to 103°). That count leaves out C.", "The strongest bonds, judged by their lengths, form layers, and the shortest contact between those is H–I at 2.82 Å. Between atoms other than H it is C–C at 3.31 Å.", "Another structure of this formula, a measured one (COD 7217320) in space group Pcca, lies 11 meV per atom below the crystal. That structure has a formation energy of −0.116 eV per atom and 12.2 Å³ per atom, and is listed with 80 atoms in its primitive cell. On its own mesh of k-points, that structure's gap is 1.5 eV in r²SCAN+rVV10.", "The relaxed crystal is itself among the listed phases.", "No moments survive from a start with parallel spins.", "The band gap is indirect, from a point near k = (0.18, 0.06, 0.03) to a point near k = (0.4, 0.35, 0). The least direct gap lies at a point near k = (0.31, 0.12, 0.08). Here k is in the reciprocal axes of the conventional cell."]}, "run_times": {"relaxation_and_ground_state": ["The learned potential PET-MAD, first guess at the structure, which DFT may not use (40 atoms): 34 s on 4 vCPUs (AMD EPYC).", "r²SCAN+rVV10 single point, 3 runs (40 atoms): from 8 s (12 k-points) to 17 s (18 k-points, spin-polarised) on 16 vCPUs (AMD EPYC), summing to 38 s.", "r²SCAN+rVV10 relaxation, 4 runs (40 atoms): from 21 s (12 k-points, 9 steps) to 36 s (80 k-points, 2 steps) on 16 vCPUs (AMD EPYC), summing to 1.9 min.", "r²SCAN+rVV10 single point with band energies, 2 runs (40 atoms, 18 k-points): 20 s (bands at 69 k-points) and 26 s (bands at 108 k-points) on 16 vCPUs (AMD EPYC).", "r²SCAN+rVV10+SOC single point with band energies (40 atoms, 12 k-points, bands at 16 k-points): 25 s on 16 vCPUs (AMD EPYC).", "Together these used 63 vCPU-minutes."]}}